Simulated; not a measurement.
{"formula": "La3Al5O12", "space_group": "Ia-3d", "property": "phonon spectrum", "method": {"name": "harmonic phonons by finite displacements in r²SCAN", "program": "The DFT code for the forces and phonopy 4.13 for the interpolation, with our own scripts for the force constants and sums", "known_error": "In our tests of r²SCAN on insulators without moments, the highest optical frequency at Γ, without any longitudinal shift, was typically 1.3% from the measured one (91 crystals) and the entropy at 298 K 1.2% (62), with nine in ten within about 6 and 4%, but one soft polar mode was 30% too low."}, "notes": ["The force constants are from frozen waves at 3 distinct wavevectors, on a superlattice that is at least 21 Å across.", "The LO–TO splitting is from Born charges and ε∞ found by perturbation theory with r²SCAN.", "The sums over the modes are given whether or not the crystal survives to each temperature, and leave out anharmonicity and thermal expansion.", "An instability between the calculated wavevectors could be missed, as could a weak one to a uniform strain.", "The Debye temperature is that of a Debye spectrum with the same mean frequency, and can lie far from the usual one, which rests on the sound waves.", "The dispersion's lines are in the reciprocal axes of the conventional cell, and run from Γ up to the wave that doubles the primitive cell. A point with * is interpolated, which is least sure for the lowest branches, and can make a real mode imaginary. At ζ = 0 the longitudinal modes have their shift for that direction. Only the lowest and the highest modes are listed, and … stands for the rest.", "The remaining notes are on the crystal's structure and ground state.", "The gap in r²SCAN is typically 20 to 30% too narrow, by our tests."], "values": {"has_imaginary_modes": false, "highest_frequency_cm-1": 804, "optical_frequencies_at_gamma_cm-1": [91, 91, 91, 95, 95, 95, 109, 109, 109, 109, 109, 109, 116, 116, 116, 124, 124, 126, 126, 126, 133, 146, 147, 147, 147, 165, 165, 165, 174, 174, 177, 177, 177, 183, 183, 183, 199, 199, 199, 207, 207, 207, 224, 224, 224, 226, 226, 226, 234, 244, 244, 244, 245, 245, 261, 261, 261, 269, 269, 269, 271, 271, 271, 284, 284, 284, 284, 284, 284, 285, 285, 285, 287, 287, 303, 308, 308, 308, 308, 308, 308, 311, 311, 314, 314, 314, 329, 329, 329, 339, 339, 339, 341, 341, 341, 341, 349, 349, 350, 350, 350, 356, 356, 356, 369, 369, 369, 372, 372, 372, 380, 380, 383, 383, 383, 383, 386, 388, 388, 388, 390, 390, 390, 392, 392, 399, 399, 399, 404, 411, 411, 411, 413, 413, 413, 415, 415, 415, 424, 424, 424, 426, 426, 426, 427, 428, 428, 441, 450, 450, 450, 452, 452, 452, 479, 479, 479, 483, 483, 490, 490, 490, 500, 500, 502, 510, 510, 510, 513, 513, 513, 520, 520, 520, 522, 522, 536, 536, 536, 541, 546, 546, 546, 575, 575, 575, 590, 590, 591, 627, 627, 627, 638, 638, 638, 648, 648, 648, 650, 650, 650, 663, 663, 663, 664, 664, 668, 668, 668, 677, 677, 677, 695, 695, 697, 697, 698, 703, 703, 703, 703, 703, 718, 718, 718, 721, 721, 721, 728, 739, 739, 739, 785, 797, 797, 797, 804], "frequencies_at_zone_boundary_cm-1": {"N": [70, 70, 77, 77, 95, 95, 97, 97, 99, 99, 105, 105, 105, 105, 108, 108, 124, 124, 126, 126, 129, 129, 136, 136, 148, 148, 150, 150, 155, 155, 166, 166, 174, 174, 176, 176, 183, 183, 188, 188, 191, 191, 209, 209, 214, 214, 221, 221, 231, 231, 236, 236, 245, 245, 248, 248, 252, 252, 252, 252, 268, 268, 272, 272, 277, 277, 282, 282, 284, 284, 287, 287, 290, 290, 291, 291, 300, 300, 303, 303, 306, 306, 308, 308, 315, 315, 316, 316, 322, 322, 324, 324, 326, 326, 333, 333, 341, 341, 342, 342, 346, 346, 348, 348, 361, 361, 363, 363, 370, 370, 379, 379, 383, 383, 385, 385, 385, 385, 390, 390, 390, 390, 393, 393, 395, 395, 397, 397, 399, 399, 402, 402, 406, 406, 406, 406, 417, 417, 420, 420, 420, 420, 427, 427, 427, 427, 433, 433, 438, 438, 446, 446, 447, 447, 449, 449, 465, 465, 466, 466, 478, 478, 488, 488, 499, 499, 505, 505, 510, 510, 517, 517, 519, 519, 522, 522, 526, 526, 530, 530, 540, 540, 556, 556, 558, 558, 569, 569, 573, 573, 584, 584, 635, 635, 639, 639, 639, 639, 644, 644, 644, 644, 657, 657, 658, 658, 669, 669, 670, 670, 674, 674, 677, 677, 687, 687, 690, 690, 697, 697, 703, 703, 709, 709, 710, 710, 717, 717, 723, 723, 738, 738, 753, 753, 786, 786, 794, 794, 801, 801], "H": [86, 86, 86, 86, 86, 86, 90, 90, 90, 90, 90, 90, 112, 112, 112, 112, 112, 112, 121, 121, 121, 121, 150, 150, 150, 150, 150, 150, 171, 171, 171, 171, 175, 175, 175, 175, 175, 175, 184, 184, 209, 209, 209, 209, 209, 209, 226, 226, 249, 249, 249, 249, 249, 249, 249, 249, 249, 249, 256, 256, 266, 266, 266, 266, 266, 266, 276, 276, 276, 276, 276, 276, 290, 290, 290, 290, 290, 290, 303, 303, 303, 303, 303, 303, 303, 303, 303, 303, 312, 312, 331, 331, 331, 331, 331, 331, 348, 348, 348, 348, 348, 348, 368, 368, 368, 368, 375, 375, 378, 378, 378, 378, 378, 378, 389, 389, 389, 389, 389, 389, 395, 395, 395, 395, 395, 395, 397, 397, 397, 397, 402, 402, 402, 402, 402, 402, 403, 403, 416, 416, 416, 416, 416, 416, 424, 424, 424, 424, 432, 432, 446, 446, 446, 446, 446, 446, 475, 475, 475, 475, 475, 475, 514, 514, 514, 514, 514, 514, 518, 518, 518, 518, 521, 521, 521, 521, 521, 521, 523, 523, 536, 536, 536, 536, 536, 536, 575, 575, 575, 575, 575, 575, 627, 627, 627, 627, 653, 653, 653, 653, 657, 657, 657, 657, 657, 657, 664, 664, 664, 664, 664, 664, 687, 687, 687, 687, 687, 687, 698, 698, 704, 704, 704, 704, 704, 704, 735, 735, 735, 735, 735, 735, 759, 759, 789, 789, 789, 789, 789, 789]}, "dispersion_cm-1": {"(ζ, 0, 0)": {"ζ = 0": [0, 0, 0, 91, 91, 92, 95, 95, 95, 109, 109, 109, 109, 109, 109, 116, 116, 116, 124, 124, 126, 126, 131, 133, 146, 147, 147, 147, 165, 165, 174, "…", 739, 739, 739, 785, 797, 797, 797, 798, 804], "ζ = 1/2*": [53, 53, 89, 90, 90, 94, 94, 96, 97, 99, 102, 102, 103, 106, 106, 113, 116, 118, 118, 120, 127, 127, "…", 785, 794, 795, 795, 795, 798], "ζ = 1": [86, 86, 86, 86, 86, 86, 90, 90, 90, 90, 90, 90, 112, 112, 112, 112, 112, 112, 121, 121, 121, 121, 150, 150, 150, 150, 150, 150, 171, 171, 171, 171, 175, 175, 175, 175, 175, 175, 184, 184, 209, 209, 209, 209, 209, 209, 226, 226, 249, 249, 249, 249, 249, 249, 249, 249, 249, 249, 256, 256, 266, 266, 266, 266, 266, 266, 276, 276, 276, 276, 276, 276, "…", 698, 698, 704, 704, 704, 704, 704, 704, 735, 735, 735, 735, 735, 735, 759, 759, 789, 789, 789, 789, 789, 789]}, "(ζ, ζ, 0)": {"ζ = 0": [0, 0, 0, 91, 91, 92, 95, 95, 95, 109, 109, 109, 109, 109, 109, 116, 116, 116, 124, 124, 126, 126, 131, 133, 146, 147, 147, 147, 165, 165, 174, "…", 739, 739, 739, 785, 797, 797, 797, 798, 804], "ζ = 1/4*": [39, 41, 69, 89, 92, 93, 93, 95, 97, 104, 105, 106, 106, 106, 108, 112, "…", 785, 793, 793, 799, 801, 801], "ζ = 1/2": [70, 70, 77, 77, 95, 95, 97, 97, 99, 99, 105, 105, 105, 105, 108, 108, 124, 124, 126, 126, 129, 129, 136, 136, 148, 148, 150, 150, 155, 155, "…", 738, 738, 753, 753, 786, 786, 794, 794, 801, 801]}, "(ζ, ζ, ζ)": {"ζ = 0": [0, 0, 0, 91, 91, 92, 95, 95, 95, 109, 109, 109, 109, 109, 109, 116, 116, 116, 124, 124, 126, 126, 131, 133, 146, 147, 147, 147, 165, 165, 174, "…", 739, 739, 739, 785, 797, 797, 797, 798, 804], "ζ = 1/2*": [81, 81, 81, 81, 91, 91, 91, 91, 102, 102, 102, 102, 107, 107, 107, 107, 126, 126, 126, 126, 142, 142, 142, 142, 149, 149, 149, 149, 151, 151, 151, 151, 171, 171, 171, 171, 189, 189, 189, 189, 195, 195, 195, 195, 218, 218, 218, 218, 235, 235, 235, 235, 237, 237, 237, 237, 260, 260, 260, 260, "…", 707, 707, 707, 707, 712, 712, 712, 712, 727, 727, 727, 727, 770, 770, 770, 770, 800, 800, 800, 800], "ζ = 1": [86, 86, 86, 86, 86, 86, 90, 90, 90, 90, 90, 90, 112, 112, 112, 112, 112, 112, 121, 121, 121, 121, 150, 150, 150, 150, 150, 150, 171, 171, 171, 171, 175, 175, 175, 175, 175, 175, 184, 184, 209, 209, 209, 209, 209, 209, 226, 226, 249, 249, 249, 249, 249, 249, 249, 249, 249, 249, 256, 256, 266, 266, 266, 266, 266, 266, 276, 276, 276, 276, 276, 276, "…", 698, 698, 704, 704, 704, 704, 704, 704, 735, 735, 735, 735, 735, 735, 759, 759, 789, 789, 789, 789, 789, 789]}}, "density_of_states": {"bin_width_cm-1": 50, "percent_of_modes": [0, 4, 7, 6, 6, 9, 10, 11, 10, 5, 7, 4, 4, 8, 5, 3, 0]}, "mean_frequency_cm-1": 403, "mean_frequency_by_element_cm-1": {"La": 153, "Al": 427, "O": 455}, "debye_temperature_of_the_mean_frequency_K": 773, "widest_gap_cm-1": 36, "branch_groups": [{"branches": 192, "range_cm-1": [0, 591], "kinetic_energy_percent": {"O": 58, "Al": 24, "La": 19}}, {"branches": 48, "range_cm-1": [627, 804], "kinetic_energy_percent": {"O": 70, "Al": 30}}], "zero_point_energy_meV_per_atom": 74.9, "vibrational_free_energy_meV_per_atom": {"50 K": 75, "100 K": 74, "200 K": 67, "298 K": 54, "600 K": -20, "1000 K": -174}, "vibrational_entropy_J_per_K_mol_atoms": {"50 K": 0.7, "100 K": 3.1, "200 K": 9.7, "298 K": 16.0, "600 K": 30.5, "1000 K": 42.6}, "isochoric_heat_capacity_J_per_K_mol_atoms": {"50 K": 1.8, "100 K": 5.8, "200 K": 13.5, "298 K": 18.0, "600 K": 22.8, "1000 K": 24.1}, "isochoric_specific_heat_at_298_K_J_per_g_K": 0.485, "mean_on_site_force_constant_N_per_m": {"La": 251, "Al": 342, "O": 221}, "rms_displacement_along_one_axis_at_298_K_Å": {"La": 0.062, "Al": 0.061, "O": 0.07}, "rms_displacement_along_one_axis_at_0_K_Å": {"La": 0.031, "Al": 0.043, "O": 0.052}}, "structure": {"cell": {"a": 12.4}, "sites": [["La", "24c", 0.125, 0, 0.25], ["Al", "16a", 0, 0, 0], ["Al", "24d", 0.375, 0, 0.25], ["O", "96h", 0.0343, 0.0447, 0.6471]], "relaxed_in": "r²SCAN", "starting_structure": "a calculated one from the Materials Project"}, "ground_state": {"method": "r²SCAN", "program": "dft", "energy_above_hull_meV_per_atom": 70, "magnetic_order": "none"}, "notes_on_the_results": {"notes": ["The optical frequencies at Γ are without the shift of the longitudinal modes, which takes none above the highest.", "The zone's boundary is listed only where a wave doubles the cell. The softest mode there has 73% of its kinetic energy on La, 16% on O and 11% on Al, and moves the atoms mostly across the wavevector. La moves furthest."]}, "run_times": {"this_property": ["r²SCAN single point (80 atoms, 16 k-points): 89 s on 4 vCPUs (AMD EPYC).", "r²SCAN single point, 18 runs: from 29 s (80 atoms, 16 k-points) to 1.8 min (160 atoms, 2×2×2 k-mesh) on 16 vCPUs (AMD EPYC), summing to 16 min.", "r²SCAN single point, 31 runs (160 atoms, 8 k-points): 40 s to 2.3 min each on 16 vCPUs, summing to 37 min.", "r²SCAN DFPT permittivity and Born charges with their ground state (80 atoms, 3×3×3 k-mesh, further k-points of its own for the field's response): 72 s on 16 vCPUs (AMD EPYC).", "phonopy, phonon spectrum and thermal properties from given force constants (80 atoms): 22 s on 4 vCPUs (Intel Xeon).", "phonopy, phonon density of states from given force constants (80 atoms): 4 s on 4 vCPUs (Intel Xeon).", "phonopy, phonon dispersion from given force constants (80 atoms): 6 s on 4 vCPUs (Intel Xeon).", "Together these used 15 vCPU-hours."]}}